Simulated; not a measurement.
{"formula": "LiH", "space_group": "Fm-3m", "property": "the electronic and static permittivities, Born charges and optical vibrations at Γ", "method": {"name": "the dielectric response, starting from the crystal as relaxed in r²SCAN0", "program": "our DFT code", "run_in": "r²SCAN0", "as_run": ["Our DFT code calculated the response to a field and the vibrations at Γ by perturbation theory in r²SCAN0, for the relaxed crystal."], "by_quantity": ["birefringence: r²SCAN0, of the electrons alone, at long wavelengths; in size", "refractive index: r²SCAN0, of the electrons alone, at long wavelengths"], "in_general": "Perturbation theory gives the electronic permittivity and, except in most magnets, the Born charges. Where it can't take the ground state's functional, another stands in. Harmonic vibrations give the ions' part. Against measurements, r²SCAN's electronic permittivity was typically 5% off (HSE06's 2%), at worst 31% high or 66% low, and the top frequency 3%. Across 120 crystals, r²SCAN's static permittivity was typically 4% off below 20, and 21% above. Our DFT code gives the electrons' response and force constants. A repeat uses VASP. Our own scripts take slopes where runs give only forces or Berry phases, impose symmetry and sum rules, find the modes, and apply Gonze and Lee's formulas."}, "notes": ["Our DFT code calculated the response to a field and the vibrations at Γ by perturbation theory in r²SCAN0, for the relaxed crystal."], "values": {"electronic_permittivity": 3.67, "static_permittivity": 13.0, "refractive_index": 1.916, "birefringence": 0, "lowest_optical_vibration_at_Γ_in_cm⁻¹": 614, "highest_vibration_at_Γ_without_the_longitudinal_shift_in_cm⁻¹": 614, "highest_vibration_at_Γ_with_the_longitudinal_shift_in_cm⁻¹": 1156}, "structure": {"cell": {"a": 3.993}, "sites": [["Li", "4a", 0, 0, 0], ["H", "4b", 0.5, 0.5, 0.5]], "relaxed_in": "r²SCAN0", "starting_structure": "a measured one, of the deuterated compound, from the Crystallography Open Database"}, "notes_on_the_results": {"notes": ["Electronic permittivity ε∞, with the ions held: 3.67. Well below the gap and above the vibrations, the mean gives a refractive index of 1.916.", "Born charges in e, as means over directions: Li +1.00, H −1.00.", "Static permittivity, with the ions free and the cell held: 13.0. The ions' part comes from the vibration at 614 cm⁻¹, whose kinetic energy is 87% H and 13% Li.", "Optical vibrations at Γ, without the longitudinal shift, in cm⁻¹: 614* (×3). Those marked * are infrared-active. With the field that a long polar wave brings, the highest frequency in any direction is 1156 cm⁻¹."]}, "run_times": {"this_calculation": ["Our DFT code, r²SCAN0 DFPT Γ-point phonons with their ground state (2 atoms, 8×8×8 k-mesh): 21 s on 16 vCPUs (Intel Xeon).", "Our DFT code, r²SCAN0 single point (2 atoms, 5×5×5 k-mesh): 1 s on 16 vCPUs (Intel Xeon).", "Our DFT code, r²SCAN0 DFPT permittivity and Born charges with their ground state, 2 runs (2 atoms): 2 s (5×5×5 k-mesh) and 4 s (8×8×8 k-mesh) on 16 vCPUs (Intel Xeon).", "Together these used 7.5 vCPU-minutes."]}}